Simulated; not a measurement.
{"formula": "CaRh4B", "space_group": "P6/mmm", "property": "orbital make-up of the electronic states", "method": {"name": "r²SCAN, with Löwdin's projections of the states", "program": "our DFT code", "known_error": "In our tests on 61 crystals, our DFT code and VASP agreed within 0.05 eV on a centre and 1 point on a share nine times in ten, but another choice of orbitals often changes a share by 10 to 60% of itself, and typically moves a centre by 0.1 eV, or by 0.3 for an early metal's d and 0.7 for a metal's p."}, "notes": ["Our DFT code projects the states on free atoms' orbitals, made orthogonal by Löwdin's method, and our own script averages over energy, so counts and shares are approximate.", "A shell's centre is the mean energy of the middle 80% of its filled states, over all its element's atoms, and its marks are the means around their 10% and 90% points. Its count includes its share of the bonds, so a formally empty shell has one too.", "Energies are from the Fermi level, and states are counted down to −12 eV, or −17 for B 2p. A shell may have gaps between its marks, so its centre is a mean and needn't be a level. Weight in a distant band can pull a mark far out, and the centre too.", "Densities of states are of both spins, and are converged to about 5%, except beside narrow peaks and in dips. Those at the Fermi level are averaged over about 0.1 eV, so beside a steep edge they take in its tail.", "The rest of the states lies in shells that aren't named, such as most elements' outer s, or in no orbital, as between the atoms. Most metals' empty p shells aren't projected on, so their neighbours' counts and shares take in part of that weight.", "The empty d shell of Ca is projected on for the shares, and not for the counts.", "The d shell of Ca is wide enough to take in part of the neighbours' states, so its weight at the Fermi level can be too high."], "structure": {"cell": {"a": 5.392, "c": 7.204}, "sites": [["Ca", "1a", 0, 0, 0], ["Ca", "1b", 0, 0, 0.5], ["Rh", "2c", "1/3", "2/3", 0], ["Rh", "6i", 0.5, 0, 0.299], ["B", "2d", "1/3", "2/3", 0.5]], "relaxed_in": "r²SCAN", "starting_structure": "a calculated one from the Alexandria database"}, "values": {"filled_shells": {"Rh 4d": {"electrons_per_atom": 8.3, "centre_eV": -2.57, "lower_mark_eV": -5.0, "upper_mark_eV": -0.6}, "B 2p": {"electrons_per_atom": 2.3, "centre_eV": -4.55, "lower_mark_eV": -6.1, "upper_mark_eV": -1.6}}, "states_at_the_fermi_level_per_eV_per_atom": 0.92, "mean_states_per_eV_per_atom_in_ranges_from_the_fermi_level": {"−1.5 to 0 eV": 1.26, "−0.3 to 0 eV": 0.93, "0 to 0.3 eV": 0.82, "0 to 1.5 eV": 0.54}, "shares_at_the_fermi_level_percent": {"Rh 4d": 85, "B 2p": 3, "Ca 3d": 3, "the rest": 9}, "states_at_the_fermi_level_per_eV_per_atom_of_its_element": {"Ca 3d": 0.17, "Rh 4d": 1.16, "B 2p": 0.19}}, "ground_state": {"method": "r²SCAN", "program": "our DFT code", "energy_above_hull_meV_per_atom": 78, "magnetic_order": "none"}, "notes_on_the_results": {"notes": ["Within 1.5 eV of the Fermi level the density of states, per eV and atom and averaged over about 0.1 eV, is highest (1.69) at −1.05 eV. Within 1.5 eV of the Fermi level it is lowest (0.21) at +1.35 eV."]}, "run_times": {"this_property": ["Our DFT code, r²SCAN single point with density of states, 2 runs (12 atoms, 320 k-points, 1,764-point k-mesh for the density of states): 13 to 19 s each on 16 vCPUs (AMD EPYC).", "Of these, the runs added for the analysis of the shells (methods run: r²SCAN) used 5.1 vCPU-minutes.", "Of these, the runs added for the analysis of the Fermi level (methods run: r²SCAN) used 3.5 vCPU-minutes.", "A calculation may also rest on runs that weren't added for it."]}}